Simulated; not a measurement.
{"step": "Ni(acac)2* → Ni(acac)* + acac*", "covered_by": "acac*, 3 in the cell, or 1.8 a nm²", "abbreviations": {"acac": "acetylacetonate, C5H7O2"}, "face": "NiAl(110)", "about": "Part of a network of reactions for the thermal atomic layer deposition of NiAl on itself. The slab was cut from the crystal at rev-vdW-DF2's lattice (a = 2.881 Å), and is 6.2 Å thick, with its lowest 50% of atoms held and Al and Ni outermost. In rev-vdW-DF2 it had the lowest surface energy of 8 endings of 5 low-index faces that aren't polar, each in its smallest cell, at chemical potentials midway between those of the film's equilibria with its two neighbouring solids. In rev-vdW-DF2's tests of this slab with Cl, CO and an adatom, a finer k-mesh than the energies' moved an energy of adsorption by up to 0.02 eV (1.2%), a wider cell (where the site was the same) by 0.01 eV (1.1%), and more held layers by 0.04 eV (2.9%), where the percentages are of those energies' mean size.", "method": "Plane-wave PAW DFT in our DFT code. rev-vdW-DF2 made the structures and vibrations, from starts that learned potentials proposed, and r²SCAN+rVV10, optB88-vdW and RPBE are single points on those structures. optB88-vdW is close kin to rev-vdW-DF2, so their agreement shows little. RPBE has no dispersion, so it binds large fragments too weakly, to the slab and to each other. A star marks what is adsorbed. Energies are electronic, with no zero-point energy unless they say so. PET-MAD ran with D3 dispersion. The slab is Al56Ni56, with its lowest 56 atoms held, in a cell of 1.64 nm² by 25 Å, with a dipole correction. Its k-mesh is 2×2 shifted for structures and 3×3 for energies, which are extrapolated from a Gaussian smearing of 0.2 eV. Each energy had a search for lower electronic states. rev-vdW-DF2's also tested for a magnet, and the other methods have spin only where it found one. In a bond or a structure the slab's atoms are marked (s) and the layer's (l), and z is from the slab's highest atom under the layer alone. Atoms count as bonded within 1.22 times the sum of their covalent radii plus 0.1 Å, and hollows of different stacking aren't told apart. Wavenumbers are with the slab held still, so by the reduced mass the stretch of a bond to one of its atoms is too low, by up to about half where that atom is much the lighter. The layer is held still too, so the stretch of a heavy atom's bond to one of its light atoms can be several times too low. The layer's copies are spectators, and whatever the equation names is added to them. Every structure has that same count, which stay whole on the slab but are arranged anew, and its energy is taken against the layer alone, as its own search arranged it, which needn't be the lowest way. What is added can squeeze the spectators into the rest of a small cell, which can cost more than on a wide face at this coverage. Only a metal atom that is added, bare or in a complex, may bond to spectators, and not if one of its ligands is their like. Any other bond to one counts as another species, and so as another step. Whether such a layer would form, or last at a process's temperature, isn't tested here. Each reactant and product is at its lowest found, in a cell of its own with the whole layer. But Ni(acac)2* was sought by landing the free molecule, so a lower form may lie behind a barrier. A path may pass through such a form, and the values still count from the given one.", "the_layer_alone_in_rev-vdW-DF2": {"copies_by_their_bonds": {"O to 1 Al (×2)": 3}}, "search": "The learned potential PET-MAD began 32 scans, tried tops in 128 further arrangements of the spectators, and refined the lowest. DFT tried 4 of its lowest paths, and a lower one may exist. Moves between sites, of the spectators too, are taken to be faster than the step.", "known_errors": ["Against 15 barriers of small molecules on Ru, Rh, Ir and NiAl, derived from measurements (three are those of functionals that match molecular beams, one of them RPBE), the mean absolute error was 0.41 eV (46% of the mean size) in rev-vdW-DF2, 0.50 (55%) in r²SCAN+rVV10, 0.35 (39%) in optB88-vdW and 0.16 (18%) in RPBE. On average rev-vdW-DF2 put the 7 from the gas 0.56 eV (77%) too low, the 5 splittings on the surface 0.29 eV (31%) too low and the 3 recombinations 0.28 eV (22%) too high. In rev-vdW-DF2, 29 differences between them of over 0.2 eV (0.87 on average) were 58% off, and 86% had the right sign. So rev-vdW-DF2 missed our pass mark (0.2 eV and 25%, with differences under 50% off and 85% right in sign). RPBE met it. Trends between faces are barely tested. No measured case had a halogen, a precursor or a large ligand, or was on Mo or a silicide.", "In all 26 whole reactions that were checked against tabulated enthalpies (of metal halides, carbonyls and RuO₄), all four methods put the way from the gaseous precursor to the film too far uphill, by a mean 1.6 to 1.9 eV a molecule (47% to 57% of the mean size). Their spread doesn't show this error, and how it's shared among the steps is unknown.", "That check is of clean faces. Among spectators only two values were checked, water's binding among O on Ru and CO's barrier to burning among O on Rh (with 0.44 of a layer, against the measured 0.5), and the mean absolute error was 0.18 eV (20% of the mean size) in rev-vdW-DF2, 0.33 (37%) in r²SCAN+rVV10, 0.18 (21%) in optB88-vdW and 0.27 (30%) in RPBE. These are too few for a pass.", "A lower arrangement may exist. A fragment that is no step's reactant has seldom had such a start.", "Of 161 random states and tops on covered faces, a search twice as long from another seed found one lower by over 0.1 eV for 29 (18%), by 1.12 eV at most, and only a higher one for 25. It found one for 1 of the 2 that had none.", "In 14 random cases with no spin in the narrower cells, VASP's r²SCAN+rVV10 gave the saddles' heights over their two ends within 0.008 eV of this program's on average (1.0% of their mean size), and 0.04 eV at worst."], "outcome": "The top is a saddle that was converged on DFT's forces, with a negative curvature along its mode. DFT relaxations from its two sides gave the structures before and after it. Those could stop at 0.05 eV/Å, so either may be a shelf and no true minimum. It's the highest point of a path of several stages, not all of which DFT followed.", "top_above_the_reactants_eV": {"covered": {"rev-vdW-DF2": 0.47, "r²SCAN+rVV10": 1.13, "optB88-vdW": 0.48, "RPBE": 0.89, "range": "0.66 eV, 89% of their mean size (0.66 eV without RPBE)"}, "clean": {"rev-vdW-DF2": 0.27, "r²SCAN+rVV10": 0.33, "optB88-vdW": 0.24, "RPBE": 0.38}}, "top_above_the_free_molecule_eV": {"covered": {"rev-vdW-DF2": -1.14, "r²SCAN+rVV10": -1.04, "optB88-vdW": -1.57, "RPBE": 1.79, "range": "3.36 eV, 243% of their mean size (0.53 eV without RPBE)", "signs": "differ, but only by RPBE's"}, "clean": {"rev-vdW-DF2": -1.5, "r²SCAN+rVV10": -2.02, "optB88-vdW": -1.79, "RPBE": 0.45}}, "rise_of_the_top_from_the_clean_face_eV": {"rev-vdW-DF2": 0.36, "r²SCAN+rVV10": 0.97, "optB88-vdW": 0.22, "RPBE": 1.35, "range": "1.13 eV, 156% of their mean size (0.75 eV without RPBE)", "signs": "agree"}, "entrance": "PET-MAD pressed the molecule through the layer onto the slab and lifted it off in several ways, and DFT relaxed only the highest point of the lowest one or two, with the height of its centre held and springs that keep its bonds from stretching far, which can raise it. A point whose layer then moved by over 0.8 Å is passed over, so the easiest way in may be lower. It lay 5.8 Å from the slab, and at -0.12 eV against the free molecule in rev-vdW-DF2. So no clear barrier over the gas was seen, but the potential may hide one further in. The layer moved by up to 0.4 Å in that relaxation, so a point further in may lie higher.", "rates": {"about": "By transition-state theory, at kT/h over the highest in free energy of the top and the two sides, with no tunnelling, diffusion or count of equivalent paths. Where two fragments meet, a constant is per site, and is to be multiplied by both coverages. The adsorbate's atoms vibrate harmonically on a rigid slab, with imaginary modes and those under 50 cm⁻¹ raised to that, which understates the entropy of what is loosely bound. They leave out the layer's own vibrations and the entropy of its arrangements. The products apart have no energy here, so no rise to them is counted.", "°C": [200, 300, 400], "forward": {"rev-vdW-DF2_zero_point_change_to_the_top_eV": -0.02, "rev-vdW-DF2_prefactor_over_the_top_at_300_°C_per_s": "4.4e+12", "log10_rate_constant_per_s": {"rev-vdW-DF2": [7.8, 8.7, 9.3], "r²SCAN+rVV10": [0.8, 2.9, 4.3], "optB88-vdW": [7.7, 8.6, 9.2], "RPBE": [3.4, 5.0, 6.2], "range": [7.0, 5.8, 5.0], "range_without_RPBE": [7.0, 5.8, 5.0]}}, "from_the_gas": {"about": "Of an ideal gas that is trapped at every collision, and then either leaves or takes this step, on 15 sites a nm². It assumes a free way to where the path begins, which may be a ready hole in the layer, so the real chance may be orders of magnitude lower.", "collisions_per_site_and_s_at_10_Pa": [5000.0, 4600.0, 4200.0], "log10_chance_per_collision_if_the_way_in_is_free": {"rev-vdW-DF2": [0.0, 0.0, 0.0], "r²SCAN+rVV10": [0.0, 0.0, 0.0], "optB88-vdW": [0.0, 0.0, 0.0], "RPBE": [-25.5, -22.1, -19.7], "range": [25.5, 22.1, 19.7], "range_without_RPBE": [0.0, 0.0, 0.0]}}}, "in_rev-vdW-DF2": {"apart": {"Ni(acac)2*": "Ni to 2 Al and 2 Ni; O to 1 Al (×2)"}, "along_the_path": {"before": {"eV_against_the_top_on_the_structures_mesh": -0.27, "parting_Ni1–O7_Å": 2.02, "bonded": "Ni to 2 Al and 2 Ni; O to 1 Al and 1 Ni; O to 1 Al"}, "top": {"eV_against_the_top_on_the_structures_mesh": 0.0, "parting_Ni1–O7_Å": 2.75, "bonded": "Ni to 2 Al and 2 Ni; O to 1 Al and 1 Ni; O to 1 Al"}, "after": {"eV_against_the_top_on_the_structures_mesh": -0.25, "parting_Ni1–O7_Å": 3.22, "bonded": "Ni to 2 Al and 2 Ni; O to 1 Al (×2); O to 1 Al and 1 Ni"}}, "at_the_top": {"bonds_to_the_slab_Å": {"Ni1–Ni(s)": [2.36, 2.44], "Ni1–Al(s)": [2.4, 2.56], "O15–Al(s)": [2.01], "O15–Ni(s)": [2.06], "O21–Al(s)": [1.94]}, "own_bonds_Å": {"C2–C6": 1.52, "C6–O7": 1.26, "C6–C8": 1.43, "C8–C10": 1.38, "C10–C11": 1.49, "C10–O15": 1.32, "C16–C20": 1.49, "Ni1–O21": 2.05, "C20–O21": 1.31, "C20–C22": 1.39, "C22–C24": 1.42, "C24–C25": 1.51, "Ni1–O29": 1.92, "C24–O29": 1.27}, "bader_charge_e": -1.84, "bader_charges_e": {"Ni1": -0.05, "C2": -0.0, "C6": 0.85, "O7": -1.16, "C8": -0.05, "C10": 0.66, "C11": 0.01, "O15": -1.3, "C16": 0.0, "C20": 0.68, "O21": -1.3, "C22": -0.06, "C24": 0.8, "C25": 0.01, "O29": -1.12}, "work_function_eV": {"the_layer_alone": 3.4, "with_it": 3.04}, "wavenumbers_cm-1": "61i 49 58 76 80 88 99 102 123 127 140 143 150 158 168 171 181 188 194 205 226 234 254 266 276 366 412 415 427 494 522 526 540 610 627 633 646 753 777 902 910 920 928 984 987 997 1000 1005 1008 1010 1016 1159 1176 1227 1244 1326 1335 1341 1343 1349 1363 1399 1402 1407 1416 1418 1422 1425 1425 1483 1490 1537 1564 2877 2907 2943 2948 2961 2962 3001 3011 3017 3028 3038 3049 3071 3093", "to_the_nearest_spectators_Å": ["O29–H(l) 2.31", "O7–H(l) 2.33", "C6–H(l) 2.63"], "structure_Å": "Ni1 0.00 0.00 1.44; C2 1.53 1.54 4.56; H3 2.08 0.65 4.23; H4 2.24 2.22 5.06; H5 0.77 1.26 5.30; C6 0.92 2.24 3.37; O7 1.50 2.15 2.25; C8 -0.25 3.02 3.60; H9 -0.51 3.25 4.64; C10 -1.04 3.57 2.61; C11 -2.01 4.66 2.93; H12 -2.98 4.49 2.44; H13 -2.15 4.78 4.01; H14 -1.61 5.61 2.52; O15 -0.97 3.18 1.36; C16 2.15 -3.36 3.19; H17 3.18 -3.05 2.98; H18 2.09 -3.86 4.16; H19 1.88 -4.08 2.38; C20 1.22 -2.20 3.09; O21 1.30 -1.48 1.99; C22 0.32 -1.90 4.10; H23 0.37 -2.53 5.00; C24 -0.68 -0.89 4.09; C25 -1.55 -0.70 5.31; H26 -1.38 0.30 5.73; H27 -2.61 -0.76 5.03; H28 -1.34 -1.45 6.09; O29 -0.92 -0.10 3.12; Al(s) -1.03 1.66 0.05; Al(s) 1.35 -1.68 0.06; Ni(s) 1.31 0.79 -0.45; Ni(s) -1.10 -0.91 -0.44; Ni(s) -1.04 4.26 -0.39; H(l) -2.61 1.43 3.49; H(l) 3.78 2.24 2.72; H(l) 1.82 4.70 3.64"}}, "notes": ["The clean face's top is no saddle.", "The two faces' tops are bound in unlike ways, so their difference includes a change of path.", "In RPBE the reactant lies above the free molecule at this structure, so barriers and rates from that state mean little there."], "run_times": ["a search for a fragment's layers with the learned potential PET-MAD (224 atoms): 5,037 s on 16 vCPUs (AMD EPYC).", "anneals by molecular dynamics, and relaxations with a learned potential, and not DFT (154 atoms): 105 s on one shared H100.", "relaxations with a learned potential, and not DFT (154 atoms): 2 s on one shared H100.", "rev-vdW-DF2 relaxation of a slab in our DFT code, 4 runs (154 atoms): 187 to 314 s each on 16 vCPUs (AMD EPYC).", "rev-vdW-DF2 single point on a slab in our DFT code, with a search for lower electronic states, 3 runs (154 atoms): 63 to 1,526 s each on 16 vCPUs (AMD EPYC, Intel Xeon).", "a search for a fragment's poses with the learned potential PET-MAD (141 atoms): 1,424 s on 16 vCPUs (AMD EPYC).", "a search for a step's saddles with the learned potential PET-MAD, 2 runs (141 to 183 atoms): 4,302 to 9,440 s each on 16 vCPUs (AMD EPYC, Intel Xeon).", "a search for a fragment's poses among spectators with the learned potential PET-MAD (183 atoms): 3,246 s on 16 vCPUs (AMD EPYC).", "rev-vdW-DF2 search for a saddle and its ends in our DFT code, with the learned potential PET-MAD choosing the steps (183 atoms): 7,441 s on 16 vCPUs (AMD EPYC).", "r²SCAN+rVV10 single point on a slab in our DFT code, with a search for lower electronic states, 2 runs (154 to 183 atoms): 294 to 406 s each on 16 vCPUs (AMD EPYC).", "optB88-vdW single point on a slab in our DFT code, with a search for lower electronic states, 2 runs (154 to 183 atoms): 246 to 363 s each on 16 vCPUs (Intel Xeon).", "RPBE single point on a slab in our DFT code, with a search for lower electronic states, 2 runs (154 to 183 atoms): 175 to 238 s each on 16 vCPUs (Intel Xeon).", "a run of our DFT code that needed more memory (183 atoms): 481 s on 16 vCPUs (AMD EPYC).", "rev-vdW-DF2 single point on a slab in our DFT code, with a search for lower electronic states (183 atoms): 768 s on 32 vCPUs (Intel Xeon).", "rev-vdW-DF2 force constants of an adsorbate by finite differences in our DFT code, 5 runs (183 atoms): 1,387 to 2,562 s each on 16 vCPUs (Intel Xeon)."]}